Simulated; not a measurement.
{"formula": "SrAuSn2", "space_group": "Cmcm", "property": "phonon-limited electrical resistivity", "method": {"name": "An attempt at harmonic phonons and their coupling to the electrons by linear response in r²SCAN, without spin–orbit coupling", "program": "dft", "known_error": "In our tests, several metals that have been made had an imaginary phonon in PBEsol, and of the 48 that didn't, three had one in r²SCAN."}, "notes": ["The remaining notes are on the crystal's structure and ground state.", "r²SCAN puts grey tin, the reference for Sn, about 0.1 eV per atom too far below white tin, the metal (against the real difference in Mehl et al., arXiv:2010.07168). So a metal's formation energy can be about 0.1 eV too high for each Sn atom, as our fit to measured intermetallics also finds, with a wide scatter. That changes its energy above the hull only where elemental Sn is a competing phase."], "structure": {"cell": {"a": 4.701, "b": 20.272, "c": 4.641}, "sites": [["Sr", "4c", 0, 0.1071, 0.25], ["Au", "4c", 0, 0.3286, 0.25], ["Sn", "4c", 0, 0.4605, 0.25], ["Sn", "4c", 0, 0.7505, 0.25]], "relaxed_in": "r²SCAN", "starting_structure": "a calculated one from the Materials Cloud three-dimensional crystals database, as copied in the data set Massive Atomic Diversity"}, "values": {"resistivity_300K_microohm_cm": null}, "ground_state": {"method": "r²SCAN", "program": "dft", "energy_above_hull_meV_per_atom": 10, "magnetic_order": "none"}, "notes_on_the_results": {"notes": ["No value is given. In r²SCAN it has an imaginary harmonic phonon, of 4.2i meV at q = (0.33, 1, 0) in the reciprocal axes of the cell that is given. The crystal may distort, or be held by its atoms' own motion, or the functional may be wrong. A mode this small can also come from too few k-points. In that phonon, Sn has 94% of the atoms' mean square displacement. That displacement is 97% along a. Of the mean square motion between Sn and its nearest neighbours (Au and Sn), nearly all is across the bonds. Spin–orbit coupling is left out, which may matter with Au."]}, "run_times": {"this_property": ["r²SCAN single point, 2 runs (8 atoms): 6 s (48 k-points) and 19 s (432 k-points) on 4 vCPUs (AMD EPYC).", "r²SCAN relaxation (8 atoms, 160 k-points, 2 steps): 9 s on 16 vCPUs (AMD EPYC).", "r²SCAN DFPT electron–phonon coupling with its ground state, Boltzmann resistivity and Eliashberg equations, stopped early after an imaginary phonon (8 atoms, 243 k-points, 9-point q-mesh): 3.7 min on 60 vCPUs (Intel Xeon).", "Together these used 3.8 vCPU-hours."]}}